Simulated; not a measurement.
{"formula": "LaB3O6", "space_group": "C2/c", "property": "surface energy and band edges", "of": {"face": "(1 1 0)", "termination": "O, with O at 0.19 Å and B at 0.41 Å beneath it as cut"}, "method": {"name": "r²SCAN on a slab, with HSE06 for the band edges that are marked so", "program": "dft", "known_error": "In our tests on ten faces, ionisation energies were on average 0.4 eV off in HSE06 and 0.8 in r²SCAN, and up to 1.1 and 1.7 too low (MgO), and seven faces' affinities 0.3 and 0.4 eV off on average, and up to 0.9 and 1.2; the surface energy is untested."}, "notes": ["The cut parts groups that share a corner in the crystal, and leaves the bridging O on only one of them. Such a face may bond again in a way that wasn't found, and lie much lower.", "The band edges are the crystal's own, and leave out the face's states in the gap.", "The cut breaks 5.4 B–O (1.38 Å) and 5.4 La–O (2.42 Å) bonds per nm², for the two new faces together.", "The slab is bare and stoichiometric. A learned potential (PET-OMat) chose its cut and starting positions, from which r²SCAN relaxed it, with its middle held. A reconstruction may have been missed.", "The remaining notes are on the crystal's structure and ground state.", "The gap in r²SCAN is typically 20 to 30% too narrow, by our tests."], "values": {"surface_energy_J_per_m2": 0.93, "ionisation_energy_eV": 7.66, "electron_affinity_eV": 2.23, "ionisation_energy_hse06_eV": 8.53, "electron_affinity_hse06_eV": 1.13, "gap_at_face_eV": 4.88, "filled_surface_states_above_valence_top_eV": 0.55, "tensile_surface_stress_averaged_over_directions_N_per_m": 1.2, "outer_atoms_move_out_from_slab_middle_A": {"O": -0.04}}, "structure": {"cell": {"a": 9.943, "b": 8.177, "c": 6.515, "beta": 127.09}, "sites": [["La", "4e", 0, 0.1994, 0.25], ["B", "4e", 0, 0.7784, 0.25], ["B", "8f", 0.2264, 0.4304, 0.08], ["O", "8f", 0.1029, 0.3123, 0.9893], ["O", "8f", 0.1062, 0.1142, 0.7163], ["O", "8f", 0.2012, 0.4162, 0.4957]], "relaxed_in": "r²SCAN", "starting_structure": "a measured one from the Crystallography Open Database", "slab": {"atoms": 60, "thickness_A": 17.1, "surface_cell": {"a": 6.44, "b": 6.52, "gamma": 117.8}}}, "ground_state": {"method": "r²SCAN", "program": "dft", "energy_above_hull_meV_per_atom": 7, "magnetic_order": "none"}, "notes_on_the_results": {"notes": ["Relaxing forms new B–O bonds of 1.41 Å in place of severed ones."]}, "run_times": {"this_property": ["The learned potential PET-OMat, first guess at the structure, which DFT may not use (20 atoms): 12 s on 4 vCPUs (Intel Xeon).", "The learned potential PET-OMat, screening and relaxations of candidate slabs, 3 runs (at most 128 atoms): from 3.1 min (1 face) to 9.8 min (13 faces) on 16 vCPUs, summing to 18 min.", "r²SCAN relaxation in a fixed cell, 6 runs (cell with vacuum): from 22 s (40 atoms, 9 k-points, 8 steps) to 53 s (120 atoms, 6 k-points, 7 steps) on 16 vCPUs (AMD EPYC), summing to 3.2 min.", "r²SCAN single point, 7 runs (cell with vacuum): from 14 s (40 atoms, 16 k-points) to 38 s (120 atoms, 9 k-points) on 16 vCPUs (AMD EPYC), summing to 2.5 min.", "r²SCAN single point, 5 runs: from 16 s (20 atoms, 72 k-points) to 29 s (60 atoms, 4 k-points, cell with vacuum) on 4 vCPUs (AMD EPYC), summing to 1.8 min.", "r²SCAN single point with band energies, 3 runs (cell with vacuum): from 26 s (60 atoms, 16 k-points, bands at 20 k-points) to 68 s (100 atoms, 12 k-points, bands at 20 k-points) on 16 vCPUs (AMD EPYC), summing to 2.6 min.", "r²SCAN single point with band energies, 2 runs (20 atoms, bands at 1 k-point): 11 s (3×3×3 k-mesh) and 14 s (36 k-points) on 4 vCPUs (AMD EPYC).", "HSE06 single point with band energies (20 atoms, 3×3×3 k-mesh, bands at 2 k-points): 9 s on 16 vCPUs (AMD EPYC).", "HSE06 single point, 3 runs (4 k-points, cell with vacuum): from 3.2 min (40 atoms) to 51 min (80 atoms) on 16 vCPUs (AMD EPYC), summing to 61 min.", "Together these used 24 vCPU-hours.", "These runs were for 3 cuts of its faces together."]}}